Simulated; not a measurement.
{"formula": "EuSnBr4", "space_group": "R-3m", "property": "orbital make-up of the electronic states", "method": {"name": "r²SCAN+rVV10, with Löwdin's projections of the states", "program": "our DFT code", "known_error": "In our tests on 61 crystals, our DFT code and VASP agreed within 0.05 eV on a centre and 1 point on a share nine times in ten, but another choice of orbitals often changes a share by 10 to 60% of itself, and typically moves a centre by 0.1 eV, or by 0.3 for an early metal's d and 0.7 for a metal's p."}, "notes": ["Our DFT code projects the states on free atoms' orbitals, made orthogonal by Löwdin's method, and our own script averages over energy, so counts and shares are approximate.", "A shell's centre is the mean energy of the middle 80% of its filled states, over all its element's atoms, and its marks are the means around their 10% and 90% points. Its count includes its share of the bonds, so a formally empty shell has one too.", "Energies are from the Fermi level, and states are counted down to −12 eV, or −17 for Eu 5d, Sn 5s, Sn 5p and Br 4p. A shell may have gaps between its marks, so its centre is a mean and needn't be a level. Weight in a distant band can pull a mark far out, and the centre too.", "Densities of states are of both spins, and are converged to about 5%, except beside narrow peaks and in dips. Those at the Fermi level are averaged over about 0.1 eV, so beside a steep edge they take in its tail.", "Most metals' empty p shells aren't projected on, so their neighbours' counts and shares take in part of that weight.", "The d shell of Eu is wide enough to take in part of the neighbours' states, so its weight in the filled states and at the Fermi level can be too high.", "These states are calculated without spin–orbit coupling, which would split Br 4p, Eu 4f and Sn 5p.", "The remaining notes are on the crystal's structure and ground state.", "r²SCAN can make the volume of a compound of divalent Eu 5% too small."], "caution": "The crystal's structure or ground state is in some doubt; see the notes after the results.", "structure": {"cell": {"a": 4.389, "c": 74.57}, "sites": [["Eu", "6c", 0, 0, 0.0835], ["Sn", "3a", 0, 0, 0], ["Sn", "3b", 0, 0, 0.5], ["Br", "6c", 0, 0, 0.1883], ["Br", "6c", 0, 0, 0.2715], ["Br", "6c", 0, 0, 0.355], ["Br", "6c", 0, 0, 0.4385]], "relaxed_in": "r²SCAN+rVV10", "starting_structure": "a calculated one, made by putting other elements into a structure from the Materials Project or the Crystallography Open Database and relaxing it with the learned potential PET-OMat"}, "values": {"filled_shells": {"Eu 5d": {"electrons_per_atom": 1.2, "centre_eV": null, "lower_mark_eV": null, "upper_mark_eV": -4.2}, "Eu 4f": {"electrons_per_atom": 7.0, "centre_eV": -0.14, "lower_mark_eV": -0.2, "upper_mark_eV": -0.1}, "Sn 5s": {"electrons_per_atom": 2.0, "centre_eV": -7.08, "lower_mark_eV": -8.7, "upper_mark_eV": -2.4}, "Sn 5p": {"electrons_per_atom": 1.4, "centre_eV": null, "lower_mark_eV": null, "upper_mark_eV": -4.5}, "Br 4p": {"electrons_per_atom": 5.3, "centre_eV": -4.54, "lower_mark_eV": -5.6, "upper_mark_eV": -3.4}}, "states_at_the_fermi_level_per_eV_per_atom": null, "mean_states_per_eV_per_atom_in_ranges_from_the_fermi_level": {"−1.5 to 0 eV": 0.78, "−0.3 to 0 eV": 3.89, "0 to 0.3 eV": 0.037, "0 to 1.5 eV": 0.22}, "shares_at_the_fermi_level_percent": {"Eu 4f": 97, "Br 4p": 1, "Sn 5p": 1}, "states_at_the_fermi_level_per_eV_per_atom_of_its_element": null}, "ground_state": {"method": "r²SCAN+rVV10", "program": "our DFT code", "energy_above_hull_meV_per_atom": 60, "magnetic_order": "ferromagnetic", "kind_of_order_is_decided_in_this_method": false}, "notes_on_the_results": {"notes": ["Part of Eu 5d lies far down, among the s bands, which pull its lower mark down to −16.6 eV, and can pull its centre too, which comes out at −6.55 eV, so neither is given as a value.", "Part of Sn 5p lies far down, among the s bands, which pull its lower mark down to −15.6 eV, and can pull its centre too, which comes out at −6.19 eV, so neither is given as a value.", "No value is given for the states at the Fermi level, since the states vary too steeply with energy there for an average to describe them.", "Within 1.5 eV of the Fermi level the density of states, per eV and atom and averaged over about 0.1 eV, is highest (5.37) at −0.15 eV. It stays above half of that from −0.23 to −0.03 eV. Unaveraged, it is under 0.002, as in a gap or a very light band, from about −2.22 to −0.22 eV.", "The remaining notes are on the crystal's structure and ground state.", "Another structure of this formula, one from Alexandria in space group P2/m, lies 5 meV per atom below the crystal.", "The magnetic order is undecided, since the lowest states are too close to rank with confidence.", "r²SCAN puts europium's filled 4f states too high, which often closes a gap, and then makes its magnetic order unreliable. In that functional the crystal's electrons nearly fill whole bands, so the real one may well be a semiconductor.", "r²SCAN+rVV10 can choose the wrong magnetic order in a metal."]}, "run_times": {"this_property": ["Our DFT code, r²SCAN+rVV10 single point with density of states (12 atoms, 9×9×9 k-mesh, 17×17×17 k-mesh for the density of states, spin-polarised): 11 min on 16 vCPUs (Intel Xeon)."]}}